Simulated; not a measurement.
{"formula": "CsAg2MoCl8", "space_group": "P-1", "property": "electric field gradients and quadrupole couplings", "method": {"name": "r²SCAN+U+rVV10 (U = 2.7 eV on Mo)", "program": "dft", "known_error": "In our tests on 74 crystals, none a known magnet or with a U, 83 quadrupole couplings lay typically 10% from the measured ones, but small ones can be far off, and in four salts with nearly degenerate d orbitals Fe's Mössbauer splittings were mostly 1.6 to 3 times too large."}, "notes": ["The gradients are for atoms at rest. Vzz is the tensor's principal value of largest size. A coupling is the size of eQVzz/h, for the isotope's tabulated quadrupole moment Q (Stone, IAEA, INDC(NDS)-0833, 2021). A site's number counts its element's sites in the structure's order.", "The gradients are those of the magnetic state, whose order, uneven filling of the orbitals or slight distortion can give a site a gradient or an asymmetry that the structure's symmetry forbids. Where it makes a site's atoms differ, the largest is given. An NQR line leaves out the hyperfine field of that order, which would split it.", "The remaining notes are on the crystal's structure and ground state.", "r²SCAN+U+rVV10 can choose the wrong magnetic order, or give one to a crystal that really has none."], "caution": "Some of these results are doubtful; see the notes after them.", "values": {"sites": {"Cs": {"Vzz_1e21_V_per_m2": -5.19, "asymmetry": 0.76, "isotope": "133Cs", "quadrupole_coupling_size_MHz": 0.43, "highest_NQR_line_MHz": 0.087}, "Ag": {"Vzz_1e21_V_per_m2": -2.26, "asymmetry": 0.66}, "Mo": {"Vzz_1e21_V_per_m2": -9.02, "asymmetry": 0.36, "isotope": "95Mo", "quadrupole_coupling_size_MHz": 4.8, "highest_NQR_line_MHz": 1.41}, "Cl1": {"Vzz_1e21_V_per_m2": 10.5, "asymmetry": 0.37, "Vzz_axis": "towards a neighbouring Mo", "isotope": "35Cl", "quadrupole_coupling_size_MHz": 20.8, "highest_NQR_line_MHz": 10.7}, "Cl2": {"Vzz_1e21_V_per_m2": 10.3, "asymmetry": 0.6, "Vzz_axis": "towards a neighbouring Mo", "isotope": "35Cl", "quadrupole_coupling_size_MHz": 20.4, "highest_NQR_line_MHz": 10.8}, "Cl3": {"Vzz_1e21_V_per_m2": -8.65, "asymmetry": 0.65, "Vzz_axis": "at 84° to its shortest bond (to Mo)", "isotope": "35Cl", "quadrupole_coupling_size_MHz": 17.1, "highest_NQR_line_MHz": 9.13}, "Cl4": {"Vzz_1e21_V_per_m2": -12.0, "asymmetry": 0.38, "Vzz_axis": "at 86° to its shortest bond (to Ag)", "isotope": "35Cl", "quadrupole_coupling_size_MHz": 23.8, "highest_NQR_line_MHz": 12.2}}}, "structure": {"cell": {"a": 6.508, "b": 6.391, "c": 7.796, "alpha": 79.31, "beta": 85.18, "gamma": 88.53}, "sites": [["Cs", "1a", 0, 0, 0], ["Ag", "2i", 0.5033, 0.4841, 0.7664], ["Mo", "1g", 0, 0.5, 0.5], ["Cl", "2i", 0.0324, 0.5548, 0.789], ["Cl", "2i", 0.1874, 0.8144, 0.3899], ["Cl", "2i", 0.3239, 0.2951, 0.5212], ["Cl", "2i", 0.4816, 0.2272, 0.0521]], "relaxed_in": "r²SCAN+U+rVV10 (U = 2.7 eV on Mo)", "starting_structure": "a calculated one from the Alexandria database"}, "ground_state": {"method": "r²SCAN+U+rVV10", "program": "dft", "energy_above_hull_meV_per_atom": 56, "magnetic_order": "ferromagnetic", "kind_of_order_is_decided_in_this_method": false}, "notes_on_the_results": {"notes": ["By Löwdin's projections, Cl1's p orbital along the axis of Vzz holds 1.67 electrons, and the two across it 1.86 each on average; Cl2's p orbital along the axis of Vzz holds 1.68 electrons, and the two across it 1.85 each on average; Cl4's p orbital along the axis of Vzz holds 1.92 electrons, and the two across it 1.76 each on average. These counts move charge from anions to cations, so they compare only between sites with like neighbours, and to about 0.03 electron. In our tests an imbalance of under 0.2 electron followed the gradient poorly.", "At Cs, Ag and Mo, a coarser mesh of k-points may change the gradient by up to a quarter, or by 0.04 × 10²¹ V/m² where it is small.", "The remaining notes are on the crystal's structure and ground state.", "The crystal's relaxation moved far from the starting structure.", "The magnetic order is undecided, since the lowest states are too close to rank with confidence.", "The electrons with a U may settle in several states, and this is the lowest that a search found in this cell.", "The crystal comes out as a metal with its U, which suits insulators: a U favours moments, and an order of charges or orbitals that would open a gap can be missed."]}, "run_times": {"this_property": ["r²SCAN+U+rVV10 single point with electric field gradients, 2 runs (12 atoms, spin-polarised): 96 s (280 k-points) and 4.5 min (588 k-points) on 16 vCPUs (Intel Xeon).", "r²SCAN+U+rVV10 single point (12 atoms, 280 k-points, spin-polarised): 2.0 min on 16 vCPUs (Intel Xeon).", "Together these used 2.1 vCPU-hours."]}}